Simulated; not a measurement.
{"formula": "K3NaIrO6", "space_group": "R-3c", "property": "effective masses", "method": {"name": "r²SCAN without spin–orbit coupling or phonons, as the bare bands' conductivity masses, averaged over each edge's carriers at 300 K", "program": "The DFT code and BoltzTraP2 26.3.1", "known_error": "Our tests don't cover masses that fail their checks, or that are from a gap under 0.1 eV."}, "notes": ["The remaining notes are on the crystal's structure and ground state.", "The magnetic orders were compared without spin–orbit coupling, which is strong on Ir, and can change which is lowest.", "r²SCAN can choose the wrong magnetic order, or give one to a crystal that really has none."], "caution": "Some of these results are doubtful; see the notes after them.", "values": {"electron_mass_mₑ": null, "hole_mass_mₑ": null}, "structure": {"cell": {"a": 10.155, "c": 11.671}, "sites": [["K", "18e", 0.354, 0, 0.25], ["Na", "6a", 0, 0, 0.25], ["Ir", "6b", 0, 0, 0], ["O", "36f", 0.0169, 0.1579, 0.4066]], "relaxed_in": "r²SCAN", "starting_structure": "a calculated one from the Open Quantum Materials Database"}, "ground_state": {"method": "r²SCAN", "program": "dft", "energy_above_hull_meV_per_atom": 23, "magnetic_order": "antiferromagnetic", "kind_of_order_is_decided_in_this_method": false}, "notes_on_the_results": {"notes": ["Carrier masses, by BoltzTraP2 on the DFT code's bands in r²SCAN without spin–orbit coupling, whose gap is 0.06 eV. They are averaged over the carriers in all of a band edge's valleys at 300 K, with one relaxation time, and over magnetic domains. The figures in these notes are only a guide, and aren't given as values.", "Electrons: 5.97 mₑ in the ab plane and 9.06 along c, with a harmonic mean of 6.73. Their density-of-states mass, with all bands and valleys, is 5.65 mₑ. At the edge's own wavevector, the next band of its spin lies 0.08 eV higher. Among the states within 0.1 eV of the edge, that vertical distance falls to zero.", "Holes: 14.9 mₑ in the ab plane and 3.12 along c, with a harmonic mean of 6.59. Their density-of-states mass, with all bands and valleys, is 6.15 mₑ. At the edge's own wavevector, the next band of its spin lies 0.11 eV lower. Among the states within 0.1 eV of the edge, that vertical distance falls to zero.", "The magnetic cell is twice as large as the crystal's primitive cell. That folds the bands, so the next band can be the same one, brought from another wavevector.", "With a gap under 0.1 eV the masses are unsure, since a slight error in the levels could close it, or change a light mass greatly.", "The remaining notes are on the crystal's structure and ground state.", "The magnetic order is undecided, since the lowest states are too close to rank with confidence.", "In its magnetic order, a distortion shifts atoms by up to 0.01 Å, which is averaged out in the structure that is given.", "Without a U, the gap in r²SCAN of a compound with moments on an open d shell can be several times too narrow."]}, "run_times": {"this_property": ["r²SCAN single point with band energies, 5 runs (44 atoms, 250 k-points, spin-polarised): from 2.0 min (bands at 30 k-points) to 5.3 min (bands at 320 k-points) on 16 vCPUs (AMD EPYC), summing to 18 min.", "BoltzTraP2, band interpolation and Boltzmann transport (44 atoms, 20 bands, 207 irreducible k-points): 4 s on 4 vCPUs (AMD EPYC).", "Together these used 4.7 vCPU-hours."]}}